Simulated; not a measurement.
{"formula": "Hg2IrBr8", "space_group": "C2/m", "property": "effective masses", "method": {"name": "r²SCAN+rVV10 without spin–orbit coupling or phonons, as the bare bands' conductivity masses, averaged over each edge's carriers at 300 K", "program": "The DFT code and BoltzTraP2 26.3.1"}, "notes": ["The layers lie in the bc plane.", "A carrier's mass is the harmonic mean over directions.", "The distance to the next band is the least at one k-point, among the states within 0.1 eV of the edge.", "The masses are averaged over magnetic domains.", "Spin–orbit coupling on its heavy atoms can change the masses markedly.", "The moments are held in their order, which a real crystal may have lost at 300 K. Another order, even of nearly the same energy, can halve or double a heavy mass.", "The remaining notes are on the crystal's structure and ground state.", "Without a U, the gap in r²SCAN+rVV10 of a compound with moments on an open d shell can be several times too narrow.", "The magnetic orders were compared without spin–orbit coupling, which is strong on Ir, and can change which is lowest.", "r²SCAN+rVV10 can choose the wrong magnetic order, or give one to a crystal that really has none."], "caution": "Some of these results are doubtful; see the notes after them.", "values": {"electron_mass_mₑ": 8.3, "electron_masses_by_direction_mₑ": {"at 14° from the normal to the bc plane": 3.9, "along b": 12, "at 14° from c": 41}, "electron_mass_within_layers_mₑ": 17, "electron_density_of_states_mass_mₑ": 8.6, "effective_density_of_conduction_states_at_300_K_per_cm3": 6.3e+20, "distance_to_the_next_conduction_band_of_its_spin_eV": 1.91, "hole_mass_mₑ": 3.1, "hole_masses_by_direction_mₑ": {"at 18° from the normal to the ab plane": 2.0, "at 18° from a": 3.3, "along b": 6.0}, "hole_mass_within_layers_mₑ": 3.1, "hole_density_of_states_mass_mₑ": 4.1, "effective_density_of_valence_states_at_300_K_per_cm3": 2.1e+20, "distance_to_the_next_valence_band_of_its_spin_eV": 0.0}, "structure": {"cell": {"a": 11.957, "b": 7.998, "c": 6.768, "beta": 89.41}, "sites": [["Hg", "4h", 0, 0.2696, 0.5], ["Ir", "2a", 0, 0, 0], ["Br", "4i", 0.1239, 0, 0.2936], ["Br", "4i", 0.3551, 0, 0.6499], ["Br", "8j", 0.1183, 0.2181, 0.8487]], "relaxed_in": "r²SCAN+rVV10", "starting_structure": "a calculated one from the Alexandria database"}, "ground_state": {"method": "r²SCAN+rVV10", "program": "dft", "energy_above_hull_meV_per_atom": 24, "magnetic_order": "antiferromagnetic"}, "notes_on_the_results": {"notes": ["The gap of these bands, 0.25 eV, is well under HSE06's, 0.86, so their edges may be other states than the real ones, or have other shapes.", "The magnetic cell is twice as large as the crystal's primitive cell. That folds the bands, so the next band can be the same one, brought from another wavevector.", "The remaining notes are on the crystal's structure and ground state.", "Against the structure on which the magnetic orders were first compared, the lowest one's relaxation strains the crystal by up to 6.8% and shifts atoms by up to 0.97 Å."], "on_the_method": {"known_error": "We have no test on magnets or on bands as narrow as its electrons' and holes', whose masses depend strongly on the functional, and whose real carriers often hop as small polarons."}}, "run_times": {"this_property": ["r²SCAN+rVV10 single point with band energies, 6 runs (22 atoms, 144 k-points, spin-polarised): from 65 s (bands at 1 k-point) to 3.6 min (bands at 320 k-points) on 16 vCPUs (Intel Xeon), summing to 14 min.", "BoltzTraP2, band interpolation and Boltzmann transport (22 atoms, 18 bands, 565 irreducible k-points): 7 s on 4 vCPUs (AMD EPYC).", "Together these used 3.7 vCPU-hours."]}}